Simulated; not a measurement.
{"formula": "ScMoMn4", "space_group": "F-43m", "property": "magnetocrystalline anisotropy and orbital moments", "method": {"name": "r²SCAN with spin–orbit coupling, in the projected form, by second variation, summed by tetrahedra, without the spins' canting", "program": "dft", "known_error": "On 20 ferromagnetic metals in our tests, given their measured structures and orders, it had the measured easy direction for 16 and the anisotropy constant within a factor of two for 10, but another order can reverse its sign. r²SCAN has no unique form for spins that can tilt. On 60 random magnets with small cells, in the DFT code but with smearing, older PAW data and coarser k-meshes, the spin–orbit part in its multicollinear form, which we trust less, differed from the projected form's by a median of 21%, and had the other sign for 6."}, "notes": ["The anisotropy is for 0 K, and includes the dipolar energy. We haven't tested the orbital moments against measurements.", "The remaining notes are on the crystal's structure and ground state.", "r²SCAN can give a metal moments that are too large, or that the real one lacks, and can choose the wrong order.", "r²SCAN's large moments on Mn made several metals' volumes over 5% too large in our tests."], "caution": "The crystal's structure or ground state is in some doubt; see the notes after the results.", "structure": {"cell": {"a": 7.124}, "sites": [["Sc", "4a", 0, 0, 0], ["Mo", "4c", 0.25, 0.25, 0.25], ["Mn", "16e", 0.6248, 0.6248, 0.6248]], "relaxed_in": "r²SCAN", "starting_structure": "a calculated one from the Alexandria database"}, "values": {"anisotropy_constant_MJ_per_m3": 1.0, "anisotropy_energy_meV_per_magnetic_atom": 0.14, "easy_axis": "b", "hard_axis": "c", "direction_is_clear_of_the_k_point_error": true, "orbital_moments_μB": {"spins along b": {"Mn": 0.011}, "spins along a": {"Mn": 0.008}}}, "ground_state": {"method": "r²SCAN", "program": "dft", "energy_above_hull_meV_per_atom": 118, "magnetic_order": "antiferromagnetic"}, "notes_on_the_results": {"notes": ["In the calculated order, spins are opposed in 2/3 of the Mn–Mn pairs at 2.52 Å. The real crystal's pattern can be another.", "Spin–orbit coupling is added to the collinear state by second variation. In r²SCAN the spin moments within atomic spheres are Mn ±3.20 μB.", "The easiest direction is b. Spins along a cost 0.141 meV per magnetic atom more, and along c, the hardest, 0.176. The barrier between the first two is K = 1.00 MJ/m³, to within about 0.08 from the k-points and how they are summed. The order has less symmetry than the crystal, and this is for the domain whose spins are reversed by the shortest step along [011] and kept by that along [110].", "In meV per magnetic atom, the energy along a less that along b is made of +0.114 from spin–orbit coupling in second variation with smearing, +0.023 from removing the smearing and +0.004 from the dipolar fields between the atoms (without a sample's shape). Half the change in each element's spin–orbit energy is Sc −0.012, Mo +0.184, Mn −0.054. That splits what two elements cause together equally between them, and would add up to the first part if second order were exact.", "Orbital moments are means over a site's atoms, projected on orthogonalised (Löwdin) atomic orbitals, in second variation, and positive where parallel to the atom's spin.", "The dipolar part is summed over the spin density of the run without spin–orbit coupling. It leaves out each atom's field on itself, taking an atom to be all the points that lie nearest to it.", "In its projected form, r²SCAN sees the spin density only along the direction that is being tested, so a tilt of the spins away from that direction has no exchange field. Symmetry lets the spins cant when they lie along some of these directions. The projected form leaves out the energy of that canting, which can exceed the whole anisotropy, and reverse its sign.", "The finest k-mesh has 5,832 points. The directions' energies are summed on it by tetrahedra, which have no smearing but converge more slowly with the k-mesh. The density, the spin and orbital moments and the elements' shares have a Gaussian smearing of 0.1 eV. The PAW data and the cutoff, of 528 eV, are the defaults of the DFT code.", "The remaining notes are on the crystal's structure and ground state.", "In its magnetic order, a distortion strains the crystal by up to 1.4% and shifts atoms by up to 0.04 Å, which is averaged out in the structure that is given."]}, "run_times": {"this_property": ["r²SCAN single point (12 atoms, 216 k-points, spin-polarised): 66 s on 8 vCPUs (Intel Xeon).", "NumPy and SciPy, dipolar sum over the spin density: 9 s on 8 vCPUs (Intel Xeon).", "r²SCAN single point with force-theorem magnetic anisotropy, continued from the converged state, 2 runs (12 atoms, 216 k-points, spin-polarised): 11 min (1,728-point k-mesh for the non-self-consistent bands) and 25 min (5,832-point k-mesh for the non-self-consistent bands) on 8 vCPUs (Intel Xeon).", "Together these used 5.0 vCPU-hours."]}}